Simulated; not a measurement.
{"formula": "Y2AgSb4", "space_group": "P-4m2", "property": "plasma frequency and Fermi velocity", "method": {"name": "r²SCAN+rVV10", "program": "The DFT code and BoltzTraP2 26.3.1", "known_error": "In our tests on 28 metals, its plasma frequencies missed the measured ones by 13% in the median and were mostly too high, most of all in the magnets Fe and FeSn, at 1.7 and 2.6 times the measured."}, "notes": ["BoltzTraP2 interpolated the bands from 1771 irreducible k-points. The sums over the Fermi surface are at 300 K, without spin–orbit coupling. The plasma frequency is Drude's, unscreened. All electrons are taken to have one mean free path λ, which isn't calculated. Correlations that make electrons heavier are left out."], "values": {"plasma_frequency_eV": 5.25, "rms_fermi_velocity_1e5_m_per_s": 8.5, "resistivity_times_mean_free_path_1e-16_ohm_m2": 16.9, "lowest_plasma_frequency_eV": 2.81, "highest_plasma_frequency_eV": 6.11, "resistivity_times_mean_free_path_along_best_axis_1e-16_ohm_m2": 13.1, "resistivity_times_mean_free_path_along_worst_axis_1e-16_ohm_m2": 40.8}, "structure": {"cell": {"a": 4.336, "c": 9.798}, "sites": [["Y", "2g", 0, 0.5, 0.2474], ["Ag", "1a", 0, 0, 0], ["Sb", "1c", 0.5, 0.5, 0.5], ["Sb", "1d", 0, 0, 0.5], ["Sb", "2g", 0, 0.5, 0.8368]], "relaxed_in": "r²SCAN+rVV10", "starting_structure": "a calculated one from the Alexandria database"}, "ground_state": {"method": "r²SCAN+rVV10", "program": "dft", "energy_above_hull_meV_per_atom": 79, "magnetic_order": "none"}, "notes_on_the_results": {"notes": ["The plasma frequency is 6.11 eV in the ab plane and 2.81 along c, with a root mean square of 5.25. On their own k-mesh, these sums have 0.38 states per eV and atom at the Fermi level.", "The resistivity times λ is 13.1 × 10⁻¹⁶ Ω m² in the ab plane and 40.8 along c, with a harmonic mean of 16.9."]}, "run_times": {"this_property": ["r²SCAN+rVV10 single point with band energies (7 atoms, 256 k-points, bands at 50 k-points): 22 s on 4 vCPUs (Intel Xeon).", "r²SCAN+rVV10 single point with band energies, 8 runs (7 atoms, 256 k-points): from 10 s (bands at 126 k-points) to 41 s (bands at 1,771 k-points) on 16 vCPUs (AMD EPYC), summing to 2.6 min.", "BoltzTraP2, band interpolation and Boltzmann transport, 5 runs (7 atoms, 5 bands): from 6 s (288 irreducible k-points) to 26 s (1,771 irreducible k-points) on 4 vCPUs (AMD EPYC), summing to 57 s.", "Together these used 47 vCPU-minutes."]}}